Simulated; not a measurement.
{"formula": "TaIr2Ge2", "space_group": "Pnnm", "property": "Mössbauer parameters", "of": {"nucleus": "193Ir"}, "method": {"name": "r²SCAN", "program": "dft", "known_error": "These runs use's own PAW data, which differ from the ground state's."}, "notes": ["Spin–orbit coupling is left out, which can move the gradients at and beside Ta and Ir. In our tests it moved some heavy elements' by next to nothing, and Bi's in Bi₂Se₃ by over half."], "structure": {"cell": {"a": 8.516, "b": 12.573, "c": 2.928}, "sites": [["Ta", "4g", 0.1088, 0.1303, 0], ["Ir", "4g", 0.3558, 0.4434, 0], ["Ir", "4g", 0.4184, 0.2212, 0], ["Ge", "4g", 0.1154, 0.56, 0], ["Ge", "4g", 0.2911, 0.816, 0]], "relaxed_in": "r²SCAN", "starting_structure": "a calculated one from the Open Quantum Materials Database"}, "values": {"sites": {"Ir1": {"isomer_shift_mm_per_s": 0.19, "quadrupole_splitting_mm_per_s": 2.81, "Vzz_1e21_V_per_m2": 17.0, "asymmetry": 0.65, "Vzz_axis": "along c"}, "Ir2": {"isomer_shift_mm_per_s": -0.21, "quadrupole_splitting_mm_per_s": -3.3, "Vzz_1e21_V_per_m2": -20.4, "asymmetry": 0.55, "Vzz_axis": "at 42° to its shortest bond (to Ge)"}}, "mean_isomer_shift_mm_per_s": -0.01}, "ground_state": {"method": "r²SCAN", "program": "dft", "energy_above_hull_meV_per_atom": 73, "magnetic_order": "none"}, "notes_on_the_results": {"notes": ["The parameters are for atoms at rest. Velocities are for the γ ray of 73 keV. The splitting has the sign of eQVzz, for the ground level's tabulated quadrupole moment Q of +751 mb (Stone, IAEA, INDC(NDS)-0833, 2021). A site's number counts its element's sites in the structure's order.", "By Löwdin's projections in the DFT code, Ir1's d orbitals hold 7.96 electrons, and dxy + dx²−y² − (dxz + dyz)/2 − dz² is +0.05, with z along the axis of Vzz; Ir2's d orbitals hold 8.01 electrons, and dxy + dx²−y² − (dxz + dyz)/2 − dz² is −0.05, with z along the axis of Vzz. These counts move charge from anions to cations, so they compare only between sites with like neighbours, and to about 0.03 electron. A positive imbalance makes Vzz more positive, but uneven p orbitals, which aren't counted, often outweigh it.", "The isomer shift is against Ir metal, from the density at the nucleus by a straight line that is fitted to the measured shifts of 7 sites. So few sites make the known error itself unsure, and five of them are complex ions, which we calculated in salts of our own choice."]}, "run_times": {"this_property": ["r²SCAN single point with electric field gradients (20 atoms, 612 k-points): 4.7 min on 4 vCPUs (Intel Xeon).", "r²SCAN single point with electric field gradients on a coarser k-mesh as a check (20 atoms, 288 k-points): 2.5 min on 4 vCPUs (Intel Xeon).", "r²SCAN single point (20 atoms, 288 k-points): 34 s on 16 vCPUs (AMD EPYC).", "Together these used 38 vCPU-minutes."]}}